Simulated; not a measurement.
{"formula": "Ba2CaSi2O6", "space_group": "R-3m", "property": "dielectric response", "method": {"name": "r²SCAN perturbation theory, at 0 K", "program": "dft", "known_error": "In our tests against measurements, in r²SCAN, electronic permittivities of main-group and closed-shell compounds were typically 4% too high (65 crystals)."}, "notes": ["The indices and the reflectance, at normal incidence, hold well below the gap and above the vibrations, and the polarisability is by Clausius and Mossotti's relation. A single permittivity is a mean over directions, and the single index and the reflectance follow from the mean electronic permittivity. The principal indices are listed lowest first, and the birefringence is their spread.", "Tensors have x along a and y in the plane of a and b, and a Born tensor is that of the atom at its site's listed position, with a row for each direction of the field.", "The listed frequencies are harmonic, at Γ and transverse, with each degenerate set given once, and a negative one is imaginary. Stability away from Γ wasn't calculated.", "The remaining notes are on the crystal's structure and ground state.", "The gap in r²SCAN is typically 20 to 30% too narrow, by our tests."], "values": {"static_permittivity": null, "electronic_permittivity": 3.24, "ionic_permittivity": null, "refractive_index": 1.8, "principal_refractive_indices": [1.799, 1.799, 1.805], "birefringence": 0.006, "reflectance_below_the_gap": 0.082, "electronic_polarisability_Å3_per_formula_unit": 18.5, "static_permittivity_tensor": null, "electronic_permittivity_tensor": [[3.24, 0, 0], [0, 3.24, 0], [0, 0, 3.26]], "born_charges_e": [{"site": "Ba", "mean": 2.67, "tensor": [[2.82, 0, 0], [0, 2.82, 0], [0, 0, 2.35]]}, {"site": "Ca", "mean": 2.6, "tensor": [[2.76, 0, 0], [0, 2.76, 0], [0, 0, 2.27]]}, {"site": "Si", "mean": 2.15, "tensor": [[2.13, 0, 0], [0, 2.13, 0], [0, 0, 2.19]]}, {"site": "O", "mean": -2.04, "tensor": [[-2.27, 0.27, -0.54], [0.27, -1.96, 0.31], [-0.46, 0.27, -1.89]]}], "infrared_active_frequencies_cm-1": [63, 66, 161, 285, 296, 404, 448, 841, 921], "permittivity_that_each_adds": null, "other_optical_frequencies_cm-1": [-103, -102, 59, 81, 83, 296, 317, 451, 620, 909, 949], "highest_polar_longitudinal_frequency_cm-1": 989}, "structure": {"cell": {"a": 5.89, "c": 18.088}, "sites": [["Ba", "6c", 0, 0, 0.2546], ["Ca", "3a", 0, 0, 0], ["Si", "6c", 0, 0, 0.4367], ["O", "18h", 0.15, 0.85, 0.5948]], "relaxed_in": "r²SCAN", "starting_structure": "a calculated one from the Alexandria database"}, "ground_state": {"method": "r²SCAN", "program": "dft", "energy_above_hull_meV_per_atom": 108, "magnetic_order": "none"}, "notes_on_the_results": {"notes": ["The static permittivity is too unsure to count as a result. A vibration at Γ is imaginary, at 103i cm⁻¹, so in r²SCAN the crystal would distort, unless zero-point motion or heat holds it. The ions' response holds only at a minimum. Moving the atoms along the vibration at 103i cm⁻¹ would lower the space group to C2/m, or further, depending on how its components are combined. As calculated, the static permittivity would be 33.9 in the plane of a and b and 25.0 along c, with a mean of 30.9.", "The lowest optical vibration's kinetic energy is 85% O, and the highest one's 74% O and 26% Si.", "The structure's symmetry forbids piezoelectricity."]}, "run_times": {"this_property": ["r²SCAN DFPT Γ-point phonons, permittivity and Born charges with their ground state (11 atoms, 4×4×4 k-mesh, further k-points of its own for the field's response): 42 s on 16 vCPUs (Intel Xeon)."]}}